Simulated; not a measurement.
{"fragment": "N(CH3)3", "formula": "C3H9N", "face": "θ-CuAl₂(001)", "about": "Part of a network of reactions for the thermal atomic layer deposition of CuAl2 on itself. The slab was cut from the crystal at rev-vdW-DF2's lattice (a = 6.044, c = 4.870 Å), and is 7.1 Å thick, with its lowest 55% of atoms held and Al outermost. In rev-vdW-DF2 it had the lowest surface energy of 29 endings of 9 low-index faces that aren't polar, each in its smallest cell, at chemical potentials midway between those of the film's equilibria with its two neighbouring solids. In rev-vdW-DF2's tests of this slab with Cl, CO and an adatom, a finer k-mesh than the energies' moved an energy of adsorption by up to 0.07 eV (5.8%), a wider cell (where the site was the same) by 0.02 eV (1.8%), and more held layers by 0.10 eV (8.0%), where the percentages are of those energies' mean size. The film is taken to be this form of the crystal, though it may grow in another, or be amorphous.", "method": "Plane-wave PAW DFT. rev-vdW-DF2 made the structures and vibrations, from starts that learned potentials proposed, and r²SCAN+rVV10, optB88-vdW and RPBE are single points on those structures. optB88-vdW is close kin to rev-vdW-DF2, so their agreement shows little, and RPBE has no dispersion, so it binds large fragments too weakly. A star marks what is adsorbed. Each fragment is alone in its cell on a clean face, where a film that grows is crowded and rough. Energies are electronic, with no zero-point energy unless they say so. The slab is Al64Cu24, with its lowest 48 atoms held, in a cell of 1.46 nm² by 25 Å, with a dipole correction. Its k-mesh is 3×3 for structures and 3×3 for energies, which are extrapolated from a Gaussian smearing of 0.2 eV. Each energy had a search for lower electronic states. rev-vdW-DF2's also tested for a magnet, and the other methods have spin only where it found one. Free molecules and solids were relaxed in rev-vdW-DF2 too, in cells and meshes of their own, and each method has one cutoff for them and the slab. Atoms count as bonded within 1.22 times the sum of their covalent radii plus 0.1 Å, and hollows of different stacking aren't told apart. Wavenumbers are with the slab held still, so by the reduced mass the stretch of a bond to one of its atoms is too low, by up to about half where that atom is much the lighter.", "search": "The learned potential PET-MAD relaxed 112 starts, which were made by docking it at random sites. It then tried 64 changes to the lowest. Another learned potential relaxed 144 more starts. DFT relaxed 4 of the proposed structures.", "known_errors": ["Against 9 binding energies of H, O and small molecules on Ru, Rh and Ir, derived from measurements, the mean absolute error was 0.33 eV (29% of the mean size) in rev-vdW-DF2, 0.49 (43%) in r²SCAN+rVV10, 0.33 (29%) in optB88-vdW and 0.29 (25%) in RPBE. In rev-vdW-DF2, all of them were too strong. RPBE's error is mostly that of NH₃ and two alkanes, which it binds too weakly or not at all. In rev-vdW-DF2, 7 differences between them of over 0.2 eV (0.61 on average) were 25% off, and 100% had the right sign. So rev-vdW-DF2 missed our pass mark (0.2 eV and 25%, with differences under 50% off and 85% right in sign). Trends between faces are barely tested. No measured case had a halogen, a precursor or a large ligand, or was on Mo or a compound.", "A random 75 early fragments were searched again, about three times as hard and from another seed. In rev-vdW-DF2 that found a state over 0.1 eV lower (3% of a mean formation energy) in 6 of them, by at most 0.8 eV. The larger ones among them had had about 50 to 65 starts on PET-MAD, where later ones have 112."], "adsorption_energy_eV": {"reaction": "N(CH3)3(g) → N(CH3)3*", "rev-vdW-DF2": -0.98, "r²SCAN+rVV10": -1.06, "optB88-vdW": -1.04, "RPBE": -0.21, "range": "0.85 eV, 103% of their mean size (0.08 eV without RPBE)", "signs": "agree"}, "formation_energy_eV": {"reaction": "3 CH4(g) + NH3(g) → N(CH3)3* + 3 H2(g)", "rev-vdW-DF2": 1.64, "r²SCAN+rVV10": 1.9, "optB88-vdW": 1.57, "RPBE": 2.95, "range": "1.38 eV, 68% of their mean size (0.33 eV without RPBE)", "signs": "agree"}, "desorption": {"about": "Whole, by detailed balance with an ideal gas, assuming that every collision sticks with no barrier, on 15 sites a nm². It may react sooner. The adsorbate's atoms vibrate harmonically on a rigid slab, with imaginary modes and those under 50 cm⁻¹ raised to that, which understates the entropy of what is loosely bound.", "°C": [200, 300, 400], "rev-vdW-DF2_zero_point_change_on_adsorbing_eV": 0.07, "free_energy_of_adsorption_at_10_Pa_eV": {"rev-vdW-DF2": [0.31, 0.56, 0.8], "r²SCAN+rVV10": [0.22, 0.47, 0.72], "optB88-vdW": [0.25, 0.5, 0.74]}, "log10_rate_constant_per_s": {"rev-vdW-DF2": [7.3, 8.9, 10.0], "r²SCAN+rVV10": [6.4, 8.1, 9.3], "optB88-vdW": [6.6, 8.3, 9.5], "range": [0.9, 0.8, 0.7]}, "unbound_at_this_structure_or_too_weakly_bound_for_a_rate_in": ["RPBE"]}, "in_rev-vdW-DF2": {"bonded": "N to 1 Al", "bonds_to_the_slab_Å": {"N5–Al(s)": [2.21]}, "own_bonds_Å": {"C1–N5": 1.48, "N5–C6": 1.48, "N5–C10": 1.48}, "bader_charge_e": -0.11, "bader_charges_e": {"C1": 0.28, "N5": -1.1, "C6": 0.28, "C10": 0.28}, "work_function_eV": {"clean": 4.06, "with_it": 3.28}, "largest_move_of_a_slab_atom_Å": 0.41, "wavenumbers_cm-1": "44 65 78 149 200 221 258 301 321 414 416 474 797 977 981 1029 1075 1077 1197 1221 1225 1382 1383 1417 1419 1422 1424 1443 1444 1451 2907 2909 2915 2986 2988 2997 3018 3020 3029", "structure_Å": "C1 0.00 0.00 3.02; H2 0.71 0.75 2.64; H3 -1.00 0.24 2.64; H4 0.00 0.02 4.12; N5 0.40 -1.35 2.54; C6 -0.53 -2.34 3.13; H7 -0.25 -3.35 2.79; H8 -0.47 -2.29 4.23; H9 -1.56 -2.13 2.80; C10 1.77 -1.65 3.01; H11 1.79 -1.66 4.12; H12 2.08 -2.63 2.63; H13 2.46 -0.88 2.64; Al(s) 0.26 -1.48 0.33"}, "run_times": ["a search for a fragment's poses with the learned potential PET-MAD (101 atoms): 436 s on 16 vCPUs (AMD EPYC).", "relaxations with a learned potential, and not DFT (101 atoms): 11 s on one shared H100.", "rev-vdW-DF2 relaxation of a slab, 5 runs (88 to 101 atoms): 45 to 559 s each on 16 vCPUs (AMD EPYC).", "rev-vdW-DF2 single point on a slab, with a search for lower electronic states, 3 runs (88 to 101 atoms): 29 to 353 s each on 16 vCPUs (AMD EPYC).", "r²SCAN+rVV10 single point on a slab, with a search for lower electronic states, 2 runs (88 to 101 atoms): 112 to 186 s each on 16 vCPUs (AMD EPYC).", "optB88-vdW single point on a slab, with a search for lower electronic states, 2 runs (88 to 101 atoms): 32 to 68 s each on 16 vCPUs (AMD EPYC).", "RPBE single point on a slab, with a search for lower electronic states, 2 runs (88 to 101 atoms): 34 to 43 s each on 16 vCPUs (AMD EPYC).", "rev-vdW-DF2 force constants of an adsorbate by finite differences in the DFT code, 3 runs (101 atoms): 964 to 1,053 s each on 16 vCPUs (AMD EPYC)."]}